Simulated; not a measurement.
{"formula": "Mn(C3H6O)2(SCN)2", "space_group": "P-1", "property": "band gap", "method": {"name": "HSE06, without phonons or spin–orbit coupling", "program": "dft", "known_error": "In our tests on eight chalcogenides of divalent manganese, HSE06 missed the measured gap by 0.3 eV on average, and was about 1 eV too narrow in the one oxide."}, "notes": ["Whether the gap is direct is judged in the zone of the magnetic cell, which is twice as large as the crystal's primitive cell and folds its bands.", "Excitations within a partly filled d shell can absorb light far below this gap.", "The remaining notes are on the crystal's structure and ground state.", "r²SCAN+rVV10 can choose the wrong magnetic order, or give one to a crystal that really has none."], "structure": {"cell": {"a": 5.701, "b": 7.503, "c": 7.723, "alpha": 107.84, "beta": 99.12, "gamma": 97.59}, "sites": [["N", "2i", 0.2403, 0.9005, 0.8344], ["H", "2i", 0.0312, 0.5597, 0.7482], ["H", "2i", 0.1521, 0.6224, 0.4452], ["H", "2i", 0.1506, 0.3553, 0.6426], ["H", "2i", 0.3997, 0.5383, 0.1669], ["H", "2i", 0.4045, 0.7196, 0.0586], ["H", "2i", 0.4777, 0.7798, 0.3048], ["Mn", "1a", 0, 0, 0], ["C", "2i", -0.012, 0.4047, 0.6787], ["C", "2i", 0.1051, 0.6831, 0.1906], ["C", "2i", 0.3616, 0.6794, 0.1754], ["C", "2i", 0.4131, 0.8619, 0.778], ["O", "2i", 0.0291, 0.2474, 0.901], ["S", "2i", 0.3487, 0.1939, 0.3001]], "relaxed_in": "r²SCAN+rVV10", "starting_structure": "a measured one from the Crystallography Open Database"}, "values": {"band_gap_eV": 3.88, "gap_type": "indirect, but nearly direct", "least_direct_gap_eV": 3.91}, "ground_state": {"method": "r²SCAN+rVV10", "program": "dft", "energy_above_hull_meV_per_atom": 195, "band_gap_eV": 2.43, "magnetic_order": "antiferromagnetic"}, "notes_on_the_results": {"notes": ["The remaining notes are on the crystal's structure and ground state.", "Its volume ends 8% smaller than in the measured structure from which it began. The calculation leaves out thermal and zero-point expansion."]}, "run_times": {"this_property": ["HSE06 single point with band energies (54 atoms, 18 k-points, bands at 6 k-points, spin-polarised): 61 s on 32 vCPUs (AMD EPYC)."]}}